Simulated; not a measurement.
{"formula": "ReTe2", "space_group": "P-1", "property": "quasiparticle band gap", "method": {"name": "G₀W₀ from r²SCAN, without phonons or spin–orbit coupling, but for the values that name the coupling", "program": "dft", "known_error": "In our tests on nine chalcogenides, nitrides and silicides of early transition metals, G₀W₀ from r²SCAN missed the measured gap by 0.15 eV on average, and was usually too wide."}, "notes": ["For the gap with spin–orbit coupling, each band edge is moved as the coupling moves it in r²SCAN.", "The DFT code gives the quasiparticle levels, and our own scripts extrapolate them in plane waves and k-points and interpolate them onto a denser mesh of k-points.", "Coordinates of k are in the reciprocal axes of the conventional cell."], "values": {"band_gap_eV": 0.98, "gap_type": "indirect", "valence_top_at": "near k = (−0.26, 0.13, 0.05)", "conduction_bottom_at": "near k = (0.28, −0.61, 0.18)", "least_direct_gap_eV": 1.2, "least_direct_gap_at": "near k = (0.24, −0.34, 0.1)", "numerical_error_eV": 0.09, "quasiparticle_weight_at_valence_top": 0.77, "quasiparticle_weight_at_conduction_bottom": 0.76, "gap_between_the_same_states_in_r²SCAN_eV": 0.56, "gap_between_the_same_states_with_bare_exchange_eV": 5.3, "band_gap_with_spin_orbit_eV": 0.91, "valence_top_with_spin_orbit_at": "zone-boundary point k = (0, 0, 0.5)", "least_direct_gap_with_spin_orbit_eV": 1.13}, "structure": {"cell": {"a": 7.038, "b": 7.18, "c": 7.359, "alpha": 92.04, "beta": 104.47, "gamma": 118.98}, "sites": [["Re", "2i", 0.0133, 0.202, 0.0043], ["Re", "2i", 0.4287, 0.1787, 0.01], ["Te", "2i", 0.2209, 0.8366, 0.744], ["Te", "2i", 0.2505, 0.1168, 0.2946], ["Te", "2i", 0.2528, 0.6362, 0.1875], ["Te", "2i", 0.2782, 0.394, 0.785]], "relaxed_in": "r²SCAN+rVV10", "starting_structure": "a calculated one from the Alexandria database"}, "ground_state": {"method": "r²SCAN+rVV10", "program": "dft", "energy_above_hull_meV_per_atom": 57, "band_gap_eV": 0.55, "band_gap_with_spin_orbit_eV": 0.48, "magnetic_order": "none"}, "notes_on_the_results": {"notes": ["G₀W₀ starts from r²SCAN without rVV10, whose gap on this structure is 0.56 eV.", "On 18 k-points, with the screening and the empty bands cut off at 100 eV, G₀W₀'s gap is an unconverged 1.05 eV. Extrapolating the mesh, from 8 and 18 points, changes that by −0.03 eV. Extrapolating the basis, by runs with harder PAW files and cutoffs of up to 260 eV on a coarser mesh, and by a remainder that is fitted to higher cutoffs in small cells, changes it by −0.04 eV. An edge lies between the mesh's points, where the correction is interpolated. The numerical error is about ±0.09 eV, mostly from interpolating between the mesh's k-points."]}, "run_times": {"this_property": ["G₀W₀@r²SCAN quasiparticle energies with their ground state, 3 runs (12 atoms): from 16 s (4 k-points, 797 bands, 100 eV screening cutoff) to 58 s (4 k-points, 878 bands, 105 eV screening cutoff) on 4 vCPUs (Intel Xeon), summing to 1.8 min.", "G₀W₀@r²SCAN quasiparticle energies with their ground state, 2 runs (12 atoms): 28 s (4 k-points, 1,612 bands, 165 eV screening cutoff) and 33 s (18 k-points, 797 bands, 100 eV screening cutoff) on 16 vCPUs.", "G₀W₀@r²SCAN quasiparticle energies with their ground state (12 atoms, 4 k-points, 3,069 bands, 260 eV screening cutoff): 77 s on 60 vCPUs (Intel Xeon).", "r²SCAN+rVV10 single point with band energies, 2 runs (12 atoms, 80 k-points): 6 s (bands at 5 k-points) and 8 s (bands at 8 k-points) on 16 vCPUs (AMD EPYC).", "r²SCAN single point (12 atoms, 36 k-points): 13 s on 4 vCPUs (AMD EPYC).", "r²SCAN single point (12 atoms, 150 k-points): 14 s on 16 vCPUs (AMD EPYC).", "r²SCAN single point with band energies, 3 runs (12 atoms, 80 k-points): from 12 s (bands at 45 k-points) to 29 s (bands at 246 k-points) on 16 vCPUs (AMD EPYC), summing to 53 s.", "r²SCAN+SOC single point with band energies (12 atoms, 60 k-points, with a search for the band edges over many further k-points): 29 s on 16 vCPUs (AMD EPYC).", "r²SCAN single point with band energies (12 atoms, 80 k-points, bands at 5 k-points): 7 s on 16 vCPUs (AMD EPYC).", "Together these used 2.2 vCPU-hours."]}}